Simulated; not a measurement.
{"formula": "Ca6GaN5", "space_group": "P6_3/mcm", "property": "vacancy", "of": {"defect": "Ga vacancy", "charge": 0}, "method": {"name": "r²SCAN supercell, relaxed in a fixed cell", "program": "dft", "known_error": "In 25 pure metals the vacancy's energy was 0.3 eV from the measured one on average and up to 1.1 eV off, and five vacancies other than O's in compounds with a gap were 0.2 to 1.1 eV too low; no alloy or metallic compound was checked, and of magnetic compounds only two oxides, whose O vacancies were 0.3 and 0.9 eV too high."}, "notes": ["It is in a supercell of 72 atoms that repeats every 10.9 Å.", "In the compound the chemical potential of Ga is at most its element's, and wherever it is lower, the vacancy costs less by as much.", "Only the neutral defect was calculated, though in a crystal with a gap a charged one may cost less."], "structure": {"cell": {"a": 6.287, "c": 12.131}, "sites": [["Ca", "12k", 0.4099, 0, 0.1228], ["Ga", "2a", 0, 0, 0.25], ["N", "4d", "1/3", "2/3", 0], ["N", "6g", 0.7036, 0, 0.25]], "relaxed_in": "r²SCAN", "starting_structure": "a calculated one from the Materials Project"}, "values": {"formation_energy_with_its_atom_put_in_its_element_eV": 4.39, "the_same_with_no_atom_moved_eV": 5.95, "element_as": "α-Ga (space group Cmce)", "change_of_net_moment_muB": 1.0}, "ground_state": {"method": "r²SCAN", "program": "dft", "energy_above_hull_meV_per_atom": 0, "magnetic_order": "none"}, "notes_on_the_results": {"notes": ["Relaxing moves the nearest atoms: 3 N by between 0.16 Å inwards and 0.16 Å outwards. That counts only the distance from the site, and the whole move is up to 2.74 Å. The distances that shorten by 0.4 Å or more, to under 3.6 Å, are 1 N–N from 3.23 to 1.25 Å, 1 Ca–N from 2.77 to 2.28 Å, 1 Ca–N from 5.15 to 2.45 Å, 1 Ca–N from 4.70 to 2.75 Å, 1 Ca–N from 5.15 to 3.29 Å, 1 Ca–N from 4.70 to 3.49 Å and 2 more, which may include new bonds.", "The crystal's gap in r²SCAN is 1.07 eV, and the vacancy leaves 5.0 electrons in it, about 0.6 eV above the valence band (from 0.3 to 1.0 eV in this cell). Further filled levels lie up to about 0.3 eV above the valence band. In so small a cell, the vacancy's energy can lie 0.5 eV from a lone one's.", "A learned potential (PET-OMat) gave DFT its first guess. It also pushed the atoms around this vacancy to look for other minima, and the lowest that it reached in that way led DFT to the form that counts. Such a search can miss a still lower one. A further starting structure for DFT had a new bond between two of the vacancy's anions. That gave no clearly lower form. Also relaxed: the same site from a starting structure with bonded anions, 0.72 eV higher (its largest move is N's 0.98 Å, its shortest new contact is N–N at 1.28 Å and its highest filled level lies about 1.2 eV above the valence band); the same site from the undistorted crystal, 1.29 eV higher (its largest move is Ca's 0.11 Å).", "The remaining notes are on the crystal's structure and ground state.", "At its size, the gap in r²SCAN is typically 20 to 40% too narrow, by our tests, and can be under half the real one."]}, "run_times": {"this_property": ["The learned potential PET-OMat, relaxations of a supercell with a vacancy (71 atoms, 1 defect position): 42 s on 16 vCPUs (AMD EPYC).", "r²SCAN relaxation in a fixed cell, 8 runs (2×2×2 k-mesh): from 29 s (71 atoms, 5 steps) to 2.5 min (71 atoms, spin-polarised, 11 steps) on 16 vCPUs (AMD EPYC), summing to 10 min.", "r²SCAN single point, 8 runs (71 atoms, spin-polarised): from 34 s (2×2×2 k-mesh) to 2.9 min (3×3×3 k-mesh) on 16 vCPUs (AMD EPYC), summing to 9.1 min.", "r²SCAN single point, 2 runs (24 atoms): 12 s (24 k-points) and 14 s (81 k-points) on 4 vCPUs (AMD EPYC).", "Together these used 5.3 vCPU-hours.", "Its runs, timed or not, include those on the perfect crystal, but not any shared ones behind its element's energy."]}}